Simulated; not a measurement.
{"material": "amorphous Hf₆₄Sc₂₈Al₈ oxynitride with 22% N", "nominal_atomic_percent": {"Al": 3.03, "Hf": 24.25, "N": 13.67, "O": 48.45, "Sc": 10.61}, "how_its_cells_were_made": "The learned potential PET-MAD-S 1.6 cooled 6 melts of about 101 atoms (starting temperature 4300 to 4500 K) at 95 to 290 K/ps, with its pressure corrected to DFT's, to 45% of their starting temperature, and then to 300 K in a few ps. VASP, in r²SCAN+rVV10 without spin, then relaxed each glass's atoms and volume at 0 K. Springs kept the hot anions from pairing. So fast a quench leaves more disorder than a real glass has, and the composition may really crystallise or unmix.", "cell": "Number 1 of 6. One cell's values scatter about the glass's.", "atoms_in_the_cell": {"Al": 3, "Hf": 25, "N": 14, "O": 50, "Sc": 11}, "structure": {"method": "A learned potential's quench, last relaxed in r²SCAN+rVV10 by our DFT code.", "cubic_cell_side_angstrom": 10.901, "positions_angstrom": {"Al": [[5.7, 6.81, 4.27], [9.71, 4.71, 0.59], [8.38, 8.68, 4.88]], "Hf": [[9.64, 1.75, 0.13], [2.55, 5.57, 6.77], [0.05, 8.01, 7.52], [6.86, 10.34, 0.36], [5.4, 3.96, 6.19], [0.18, 2.02, 5.38], [2.41, 7.1, 3.15], [6.37, 2.19, 8.93], [6.12, 10.83, 5.66], [5.49, 4.55, 1.23], [0.25, 9.17, 4.32], [3.29, 1.87, 6.12], [4.29, 9.72, 2.42], [3.97, 4.13, 9.37], [1.9, 4.44, 0.73], [3.33, 9.09, 5.58], [1.33, 2.22, 9.27], [10.61, 5.01, 8.77], [8.43, 0.11, 7.83], [2.25, 9.53, 10.72], [5.85, 2.06, 3.39], [1.52, 1.09, 2.58], [4.82, 7.39, 10.83], [10.85, 5.96, 5.03], [8.48, 3.38, 6.06]], "N": [[6.36, 0.51, 7.64], [0.03, 3.41, 10.29], [5.48, 3.23, 10.47], [3.38, 3.92, 5.79], [2.09, 6.03, 4.83], [2.89, 0.08, 1.39], [6.49, 6.15, 0.39], [1.17, 8.86, 9.03], [0.53, 6.09, 7.06], [2.1, 1.79, 4.48], [5.15, 1.86, 5.36], [5.85, 8.77, 1.27], [0.34, 7.33, 3.33], [3.76, 5.47, 0.02]], "O": [[5.77, 6.03, 5.81], [3.97, 8.91, 9.69], [3.28, 7.48, 6.86], [9.24, 9.45, 3.53], [0.5, 3.93, 4.89], [4.58, 10.31, 4.34], [1.24, 9.23, 6.13], [7.12, 7.82, 4.08], [8.23, 0.56, 1.22], [1.23, 1.75, 7.22], [4.41, 2.55, 7.98], [6.85, 3.62, 4.72], [6.97, 3.53, 7.46], [2.64, 5.3, 2.36], [9.31, 3.26, 1.46], [8.11, 9.93, 9.64], [9.7, 7.37, 8.93], [5.52, 0.5, 1.9], [9.87, 7.92, 5.59], [0.05, 0.33, 4.15], [8.27, 1.67, 9.41], [8.66, 8.1, 0.56], [9.02, 5.06, 4.94], [0.43, 8.97, 0.68], [9.78, 3.97, 7.44], [5.51, 0.48, 10.14], [9.29, 1.53, 6.59], [0.34, 5.76, 0.53], [10.12, 9.93, 7.77], [2.63, 0.34, 9.39], [8.98, 5.79, 1.97], [4.48, 5.32, 7.85], [7.9, 9.83, 6.11], [5.19, 9.13, 6.62], [4.29, 2.93, 2.28], [5.87, 5.8, 2.9], [6.86, 3.31, 2.17], [2.22, 9.28, 3.7], [6.12, 7.51, 9.1], [8.93, 5.15, 9.98], [2.77, 2.81, 10.58], [0.03, 0.67, 9.76], [1.9, 4.29, 8.55], [9.31, 2.48, 4.21], [4.24, 7.79, 4.01], [1.48, 3.02, 2.11], [7.2, 0.62, 4.02], [10.67, 0.86, 1.66], [3.2, 8.17, 1.27], [3.23, 10.75, 6.86]], "Sc": [[1.3, 10.55, 7.88], [10.07, 9.28, 10.0], [7.26, 7.21, 1.94], [10.37, 7.38, 1.5], [7.87, 6.89, 9.91], [2.35, 3.95, 3.94], [8.41, 4.12, 3.15], [5.22, 7.23, 7.38], [4.56, 10.47, 8.48], [9.07, 0.6, 3.13], [4.28, 1.59, 0.62]]}}, "density": {"method": "The volume that VASP's r²SCAN+rVV10 gave after the learned potential's quench.", "known_error": "It was 4% from the measured density (root mean square) in 45 oxide glasses and dense films.", "g_per_cm3": 7.73}, "thermal_conductivity": {"method": "Calculated by the harmonic theory of Allen and Feldman, in r²SCAN+rVV10 without spin, by our plane-wave PAW DFT code. That relaxed the cell's atoms again at its volume, to 0.003 eV/Å, and found its force constants by perturbation theory, at 500 eV and Γ. They were interpolated to 4×4×4 wavevectors, with the long-ranged forces of the Born charges. A mode's diffusivity sums its couplings to the others by the heat flux, and we gave that sum's delta function a Gaussian's standard deviation of 1.1 meV, which is four spacings of the lower half of the modes. The modes have Bose–Einstein statistics, and the structure is frozen at every temperature. Anharmonicity, the long free paths of sound waves, any electrons' heat and a film's interfaces are left out.", "known_error": "It usually reads low, and it failed its check on films. For about 55 bulk oxide glasses at room temperature, it gave a median 0.8 of the measured value, and 0.65 to 1.1 for eight in ten. About a quarter of those were measured as diffusivities, which we multiplied by our own heat capacities. For 19 oxide and nitride films the median was 0.8 too, but that range was 0.5 to 1.6, and it predicted the changes between one laboratory's films no better than assuming none. In–Zn and In–Ga–Zn oxides read 0.45 to 0.75, and no oxide of Hf or Zr could be checked. Other temperatures are nearly unchecked, and the cold values can be much lower still, as Si₃N₄'s was at 100 K.", "at_300_k_w_per_m_k": 0.811, "along_x_y_and_z_at_300_k_w_per_m_k": [0.808, 0.793, 0.831], "by_temperature_w_per_m_k": {"100 K": 0.376, "150 K": 0.535, "200 K": 0.658, "250 K": 0.747, "300 K": 0.811, "400 K": 0.89, "500 K": 0.934, "600 K": 0.961}}, "dielectric_response": {"method": "Perturbation theory in r²SCAN+rVV10 by our DFT code, on a shifted 2×2×2 mesh, with the ions' part from the harmonic modes at Γ. One soft mode can dominate that part in a cell.", "known_error": "These weren't themselves checked against measurements. In 356 oxide cells both constants were a median 2% above those of a method in VASP, whose static constant erred by about 25% against measured oxides. That one was 1.6 to 1.8 times too high for five of nine films with much La or Zr, and only 0.4 to 0.6 of the four highest measured constants, those of Nb₂O₅, SrTa₂O₆, LaLuO₃ and a bismuth borate.", "electronic_dielectric_constant": 4.84, "static_dielectric_constant": 18.2, "mean_born_charges_e": {"Al": 2.91, "Hf": 4.83, "N": -3.19, "O": -2.52, "Sc": 3.72}}, "notes_on_the_results": {"remarks": ["1 of the 6 melts showed Bragg peaks at first, and ended amorphous only when cooled again, faster."]}, "run_times": ["r²SCAN+rVV10 relaxation, perturbation theory with a field and Allen–Feldman sums in our DFT code (103 atoms): 844 s on 16 vCPUs (AMD EPYC)."]}